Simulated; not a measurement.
{"formula": "As2S5", "space_group": "C2/c", "property": "electronic permittivity and Born charges", "method": {"name": "HSE06 perturbation theory, with the ions held, on the structure from r²SCAN+rVV10", "program": "dft", "known_error": "In our tests of HSE06 on 19 crystals without moments, the electronic permittivity was typically 2% from the measured one, and at worst 35% too low."}, "notes": ["Those differ slightly, which adds to the error of any difference between the runs, and can by itself fail a check.", "The indices and the reflectance, at normal incidence, hold well below the gap and above the vibrations, and the polarisability is by Clausius and Mossotti's relation. A single permittivity is a mean over directions, and the single index and the reflectance follow from the mean electronic permittivity. The principal indices are listed lowest first, and the birefringence is their spread.", "Tensors have x along a and y in the plane of a and b, and a Born tensor is that of the atom at its site's listed position, with a row for each direction of the field. An element's sites are numbered in the structure's order.", "The structure's stability wasn't tested in HSE06.", "The remaining notes are on the crystal's structure and ground state.", "The gap in r²SCAN+rVV10 is typically 20 to 30% too narrow, by our tests."], "structure": {"cell": {"a": 14.224, "b": 8.616, "c": 6.201, "beta": 112.05}, "sites": [["As", "8f", 0.1263, 0.0888, 0.2716], ["S", "4e", 0, 0.9137, 0.25], ["S", "8f", 0.0399, 0.4197, 0.4195], ["S", "8f", 0.223, 0.077, 0.665]], "relaxed_in": "r²SCAN+rVV10", "starting_structure": "a calculated one from the Open Quantum Materials Database"}, "values": {"electronic_permittivity": 6.31, "refractive_index": 2.51, "principal_refractive_indices": [2.152, 2.286, 3.01], "birefringence": 0.858, "reflectance_below_the_gap": 0.185, "electronic_polarisability_Å3_per_formula_unit": 26.9, "electronic_permittivity_tensor": [[5.76, 0, -1.33], [0, 4.63, 0], [-1.33, 0, 8.52]], "born_charges_e": [{"site": "As", "mean": 2.27, "tensor": [[2.15, 0.26, -0.57], [-0.06, 1.28, 0.15], [-0.39, 0.89, 3.38]]}, {"site": "S1", "mean": -1.51, "tensor": [[-1.9, 0, -0.05], [0, -0.76, 0], [-0.21, 0, -1.88]]}, {"site": "S2", "mean": -0.02, "tensor": [[0.03, -0.05, 0], [-0.01, -0.1, 0.89], [0.03, -0.06, 0.03]]}, {"site": "S3", "mean": -1.5, "tensor": [[-1.22, -0.83, 0.6], [-0.52, -0.81, 0.21], [0.47, 0.93, -2.47]]}]}, "measured": ["Measured on As2S5 (amorphous): refractive index 2.2 (at 633 nm)."], "ground_state": {"method": "r²SCAN+rVV10", "program": "dft", "energy_above_hull_meV_per_atom": 67, "magnetic_order": "none"}, "notes_on_the_results": {"notes": ["The field's first k-mesh was too coarse, so HSE06's response is from a finer one."]}, "run_times": {"this_property": ["HSE06 single point (14 atoms, 12 k-points): 13 s on 16 vCPUs (AMD EPYC).", "HSE06 DFPT permittivity and Born charges with their ground state (14 atoms, 12 k-points): 12 min on 16 vCPUs (AMD EPYC).", "r²SCAN DFPT permittivity and Born charges with their ground state (14 atoms, 12 k-points): 49 s on 16 vCPUs (AMD EPYC).", "r²SCAN DFPT permittivity and Born charges with their ground state (14 atoms, 50 k-points, further k-points of its own for the field's response): 57 s on 16 vCPUs (AMD EPYC).", "HSE06 DFPT permittivity and Born charges with their ground state (14 atoms, 60 k-points, further k-points of its own for the field's response): 2.1 min on 32 vCPUs (AMD EPYC).", "Together these used 4.8 vCPU-hours."]}}